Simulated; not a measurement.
{"formula": "La2Rh3GaSi4", "space_group": "P-4m2", "property": "optical response and colour of a metal", "method": {"name": "r²SCAN", "program": "dft", "known_error": "In our tests on 21 metals, its reflectance near 633 nm missed the measured one by 4 percentage points in the median, but by 19 to 28 in copper, TiN and AuAl₂, and in an earlier test by 38 in VN."}, "notes": ["The spectrum is that of independent particles, without local fields or spin–orbit coupling. The free electrons' damping isn't calculated, but taken as 0.1 eV. The transitions between bands are smeared by 0.1 eV, and their lifetimes, which would smooth peaks and dips, are left out.", "A reflectance is a flat surface's at normal incidence, and the colour is that of its mirror reflection in daylight. They and ε are means over polarisations. The film is free-standing and has that mean ε, and the sunlight is AM1.5G. The sphere is far smaller than the wavelength, and a value for a range is a mean over photon energy.", "r²SCAN misplaces the f levels of La, so the transitions from or to them are unreliable.", "The lowest plasmon is taken as the first energy at which ε₁ rises through zero with an ε₂ under 2, or under 5 if that zero is sharp. The strongest peak of energy loss can lie far higher. Over 8 eV ε₁ often grazes zero, so the plasmon can be many eV wide, and another zero could have counted. Its energy hasn't been tested against measurement."], "values": {"unscreened_plasma_energy_of_free_electrons_eV": 4.19, "least_unscreened_plasma_energy_over_polarisations_eV": 2.48, "polarisation_of_plasmon_and_onset": "across c", "lowest_plasmon_eV": 15.68, "interband_onset_eV": null, "reflectance_percent": {"450 nm": 44, "550 nm": 45, "633 nm": 51, "650 nm": 51}, "permittivity_at_633_nm": {"ε1": -1.2, "ε2": 15}, "interband_ε2": {"0.5 eV": 65, "0.75 eV": 37, "1 eV": 30, "1.25 eV": 27, "1.5 eV": 19, "2 eV": 14, "3 eV": 11, "5 eV": 9.2}, "plasmonic_quality_−ε1/ε2_at_633_nm": 0.08, "colour_CIELAB": {"L*": 74, "a*": 4, "b*": 3, "C*": 5}, "sunlight_absorbed_by_an_opaque_piece_percent": 43, "daylight_through_a_10_nm_film_percent": 33, "width_of_hyperbolic_range_eV": 0.0, "absorption_of_a_small_sphere_in_water_um2_per_um3": {"400 to 700 nm": 18, "700 to 1350 nm": 6.5}, "mean_interband_ε2_from_800_to_2500_nm": 33}, "structure": {"cell": {"a": 4.217, "c": 10.069}, "sites": [["La", "2g", 0, 0.5, 0.2557], ["Rh", "1a", 0, 0, 0], ["Rh", "2g", 0, 0.5, 0.6195], ["Ga", "1b", 0.5, 0.5, 0], ["Si", "1c", 0.5, 0.5, 0.5], ["Si", "1d", 0, 0, 0.5], ["Si", "2g", 0, 0.5, 0.8599]], "relaxed_in": "r²SCAN", "starting_structure": "a calculated one from the Alexandria database"}, "ground_state": {"method": "r²SCAN", "program": "dft", "energy_above_hull_meV_per_atom": 60, "magnetic_order": "none"}, "notes_on_the_results": {"notes": ["The free electrons' plasma energy is 4.19 eV (4.8 across c and 2.5 along c). The plasmon is given for light polarised across c, where the crystal conducts best. That polarisation's ε₁ first rises through zero at 1.84 eV, but with an ε₂ of 13 that is too damped to count as a plasmon. The lowest zero that is sharp, or has little loss, is the plasmon at 15.68 eV.", "For light polarised across c, the ε₂ of the transitions between bands is already over 1 at 0.3 eV, the lowest energy that is looked at, so no onset is given. A clear window, in which it stays under 1 just above the plasmon, is looked for only where the plasmon lies under 5 eV.", "At 633 nm, by axis, ε is 0.41 + 15i across c and −4.5 + 15i along c. Depending on the polarisation, it reflects 48% across c and 56% along c, a contrast of 7 points by the unrounded values.", "The absorption of a small sphere of it in water has no strong, clear peak between 0.5 and 5 eV, but rises to 50 μm² per μm³ by 5 eV. The sphere's plasmon needs ε₁ near −3.5 and a small ε₂.", "From 4.78 eV to 5.40 eV, ε₁ is negative for one polarisation and positive for another, and that is the widest of several such stretches. But to count as hyperbolic it has to be larger in size than ε₂ in both, and no such range is 0.05 eV wide. Within that stretch it comes nearest at 5.25 eV, where ε is 0.56 + 8.1i across c and −0.55 + 8.2i along c."]}, "run_times": {"this_property": ["r²SCAN single point with independent-particle optics (10 atoms, 300 k-points, 75-point k-mesh for the optics, 146 bands, k·p interpolation between the k-points): 87 s on 4 vCPUs (Intel Xeon)."]}}